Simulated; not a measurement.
{"formula": "In3AsSe6", "space_group": "P-1", "property": "point defect", "of": {"defect": "Ge on As's site"}, "method": {"name": "HSE06 supercell at one k-point, with the atoms held where r²SCAN+rVV10 left them after a search in PBEsol, and corrected for its size", "program": "VASP 6.6.1, with our DFT code for the band gap and the permittivities, and pydefect 0.10.1 for the correction", "known_error": "Twenty donors' levels were 0.13 eV from measured ones on average, but the eight deeper than 0.1 eV were 0.3 off and the worst 1.2."}, "notes": ["Charges from +1 to −1 were calculated, in a supercell of 60 atoms whose images lie 12.1 Å apart. There, at one mean-value k-point, away from Γ, VASP relaxed nine defect structures with PBEsol, and then, with r²SCAN+rVV10, the best at each charge that the defect held. A relaxation stops, often at its first step in the second functional, once it is predicted to gain under 4 meV more in the first or 8 meV in the second, and that gain is counted. One that runs out of steps may have up to 50 meV left. The size correction (after Kumagai and Oba) uses a static permittivity of 13.2 to 18.9 by axis.", "Only the nearest neighbours are listed, so longer bonds may be left out."], "caution": "The crystal's structure or ground state is in some doubt; see the notes after the results.", "structure": {"cell": {"a": 4.043, "b": 11.41, "c": 12.851, "alpha": 108.5, "beta": 92.4, "gamma": 102.27}, "sites": [["In", "2i", 0.0411, 0.1721, 0.1185], ["In", "2i", 0.2369, 0.6769, 0.2775], ["In", "2i", 0.347, 0.6409, 0.6429], ["As", "2i", 0.1261, 0.0899, 0.7663], ["Se", "2i", 0.0459, 0.192, 0.3383], ["Se", "2i", 0.2651, 0.5461, 0.4054], ["Se", "2i", 0.2572, 0.9506, 0.0939], ["Se", "2i", 0.2898, 0.3358, 0.8579], ["Se", "2i", 0.2704, 0.9144, 0.3806], ["Se", "2i", 0.3694, 0.6657, 0.8599]], "relaxed_in": "r²SCAN+rVV10", "starting_structure": "a calculated one from the Alexandria database"}, "values": {"host_band_gap_eV": 1.41, "stable_charges": [1, -1], "transition_levels": [{"charges": "+1/-1", "above_valence_band_eV": 0.77, "below_conduction_band_eV": 0.64}]}, "ground_state": {"method": "r²SCAN+rVV10", "program": "our DFT code", "energy_above_hull_meV_per_atom": 35, "magnetic_order": "none"}, "notes_on_the_results": {"notes": ["VASP then ran HSE06 on three of the defect's structures and on the perfect cell, with the atoms held. Those are the states that were stable in r²SCAN or might become so, and the hybrid hasn't tested any other charge. The valence-band top is the perfect cell's highest level, moved by r²SCAN's step from its k-point to the true top, and the gap of 1.4 eV is HSE06's by our DFT code.", "As the Fermi level rises through the gap, the defect's charge goes from +1 to −1. (+1/−1) lies 0.77 eV above the valence-band top and 0.64 eV below the conduction-band bottom. It takes more than one electron at once (negative U), and there the charge 0 lies 0.10 eV higher.", "Counting from the valence-band top, the study from r²SCAN+rVV10's energies, in the same gap, has (+1/−1) at 0.63 eV.", "At a charge of −1, it has 4 Se at 2.53 to 2.97 Å, where As had 4 Se at 2.41 to 2.98 Å. At a charge of +1, it has 4 Se at 2.34 to 2.45 Å, where As had 3 Se at 2.41 to 2.60 Å, and lies 0.4 Å off the site, and one Se atom has moved 1.0 Å towards the defect's site.", "The remaining notes are on the crystal's structure and ground state.", "The crystal's relaxation moved far from the starting structure.", "The crystal's strongest bonds, judged by their lengths, formed layers before its relaxation, and now form a three-dimensional network.", "At its size, the gap in r²SCAN+rVV10 is typically 20 to 40% too narrow, by our tests, and can be under half the real one."]}, "run_times": {"this_property": ["Our DFT code, r²SCAN single point, 2 runs (20 atoms): 23 s (20 k-points) and 40 s (90 k-points) on 4 vCPUs.", "Our DFT code, r²SCAN single point with band energies, 3 runs (20 atoms, 20 k-points): from 16 s (bands at 30 k-points) to 25 s (bands at 75 k-points) on 16 vCPUs, summing to 66 s.", "Our DFT code, r²SCAN single point with band energies, 2 runs (20 atoms): 33 s (48 k-points, bands at 4 k-points) and 1.9 min (20 k-points, bands at 61 k-points) on 4 vCPUs.", "Our DFT code, HSE06 single point with band energies (20 atoms, 24 k-points, bands at 6 k-points): 3.7 min on 32 vCPUs (AMD EPYC).", "Our DFT code, r²SCAN DFPT Γ-point phonons, permittivity and Born charges with their ground state (20 atoms, 32 k-points, further k-points of its own for the field's response): 5.3 min on 16 vCPUs (Intel Xeon).", "pydefect, finite-size charge corrections, 10 runs: 2 to 3 s each on 4 vCPUs (AMD EPYC), summing to 21 s.", "Its runs, timed or not, include those on the perfect crystal, and the semilocal search for the defect's structures."]}}